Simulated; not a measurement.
{"formula": "Ge(SO4)2", "space_group": "C2/c", "property": "orbital make-up of the electronic states", "method": {"name": "r²SCAN+rVV10, with Löwdin's projections of the states", "program": "our DFT code", "known_error": "In our tests on 61 crystals, our DFT code and VASP agreed within 0.05 eV on a centre and 1 point on a share nine times in ten, but another choice of orbitals often changes a share by 10 to 60% of itself, and typically moves a centre by 0.1 eV, or by 0.3 for an early metal's d and 0.7 for a metal's p."}, "notes": ["Our DFT code projects the states on free atoms' orbitals, made orthogonal by Löwdin's method, and our own script averages over energy, so counts and shares are approximate.", "A shell's centre is the mean energy of the middle 80% of its filled states, over all its element's atoms, and its marks are the means around their 10% and 90% points. Its count includes its share of the bonds, so a formally empty shell has one too.", "What a shell has below the lowest energy that is counted, as in the 2s bands of N, O and F, is left out, so its count can be short.", "Energies are from the valence-band top, and states are counted down to −12 eV, or −17 for Ge 4s. A shell may have gaps between its marks, so its centre is a mean and needn't be a level. Weight in a distant band can pull a mark far out, and the centre too.", "The shares of the highest filled and the lowest empty state are means over any states that are degenerate with them. Those within 0.3 eV can differ, since a flatter band nearby can outweigh that state.", "The rest of the states lies in shells that aren't named, such as most elements' outer s, or in no orbital, as between the atoms.", "The remaining notes are on the crystal's structure and ground state.", "The gap in r²SCAN+rVV10 is typically 20 to 30% too narrow, by our tests."], "structure": {"cell": {"a": 12.419, "b": 6.694, "c": 8.568, "beta": 127.56}, "sites": [["Ge", "4e", 0, 0.0124, 0.25], ["S", "8f", 0.0892, 0.2385, 0.5446], ["O", "8f", 0.0532, 0.2194, 0.1474], ["O", "8f", 0.0869, 0.1871, 0.7147], ["O", "8f", 0.1536, 0.0632, 0.511], ["O", "8f", 0.1535, 0.4249, 0.5804]], "relaxed_in": "r²SCAN+rVV10", "starting_structure": "a calculated one from the Alexandria database"}, "values": {"filled_shells": {"Ge 4s": {"electrons_per_atom": 0.7, "centre_eV": -9.16, "lower_mark_eV": -11.3, "upper_mark_eV": -5.1}, "Ge 4p": {"electrons_per_atom": 1.0, "centre_eV": -6.22, "lower_mark_eV": -9.4, "upper_mark_eV": -2.6}, "S 3p": {"electrons_per_atom": 1.3, "centre_eV": -5.93, "lower_mark_eV": -7.9, "upper_mark_eV": -3.0}, "O 2p": {"electrons_per_atom": 4.8, "centre_eV": -2.74, "lower_mark_eV": -7.1, "upper_mark_eV": -0.3}}, "shares_within_0.3_eV_of_the_valence_band_top_percent": {"O 2p": 97, "S 3p": 1, "the rest": 2}, "shares_within_0.3_eV_of_the_conduction_band_bottom_percent": {"Ge 4s": 44, "O 2p": 25, "S 3p": 6, "Ge 4p": 1, "the rest": 24}, "shares_of_the_highest_filled_state_percent": {"O 2p": 98, "the rest": 1}, "shares_of_the_lowest_empty_state_percent": {"Ge 4s": 44, "O 2p": 23, "S 3p": 6, "the rest": 27}}, "ground_state": {"method": "r²SCAN+rVV10", "program": "our DFT code", "energy_above_hull_meV_per_atom": 67, "magnetic_order": "none"}, "notes_on_the_results": {"notes": ["The remaining notes are on the crystal's structure and ground state.", "The crystal lies 67 meV per atom above another structure of this formula, one from our own calculations in space group P-3, whose strongest bonds, judged by their lengths, form layers."]}, "run_times": {"this_property": ["Our DFT code, r²SCAN+rVV10 single point with density of states (22 atoms, 5×5×5 k-mesh, 10×10×10 k-mesh for the density of states): 54 s on 16 vCPUs (AMD EPYC)."]}}